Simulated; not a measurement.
{"formula": "Zr3Zn3C", "space_group": "Fd-3m", "property": "orbital make-up of the electronic states", "method": {"name": "r²SCAN, with Löwdin's projections of the states", "program": "our DFT code", "known_error": "In our tests on 61 crystals, our DFT code and VASP agreed within 0.05 eV on a centre and 1 point on a share nine times in ten, but another choice of orbitals often changes a share by 10 to 60% of itself, and typically moves a centre by 0.1 eV, or by 0.3 for an early metal's d and 0.7 for a metal's p."}, "notes": ["Our DFT code projects the states on free atoms' orbitals, made orthogonal by Löwdin's method, and our own script averages over energy, so counts and shares are approximate.", "A shell's centre is the mean energy of the middle 80% of its filled states, over all its element's atoms, and its marks are the means around their 10% and 90% points. Its count includes its share of the bonds, so a formally empty shell has one too.", "In our tests against measurement (in arXiv:1505.05245 and arXiv:2007.11150), r²SCAN put the d states of Zn and Cd 1.6 to 3.2 eV too high.", "Energies are from the Fermi level, and states are counted down to −17 eV. A shell may have gaps between its marks, so its centre is a mean and needn't be a level. Weight in a distant band can pull a mark far out, and the centre too.", "Densities of states are of both spins, and are converged to about 5%, except beside narrow peaks and in dips. Those at the Fermi level are averaged over about 0.1 eV, so beside a steep edge they take in its tail.", "The rest of the states lies in shells that aren't named, such as most elements' outer s, or in no orbital, as between the atoms. Most metals' empty p shells aren't projected on, so their neighbours' counts and shares take in part of that weight."], "values": {"filled_shells": {"Zr 4d": {"electrons_per_atom": 3.2, "centre_eV": -2.15, "lower_mark_eV": null, "upper_mark_eV": -0.3}, "Zn 3d": {"electrons_per_atom": 9.9, "centre_eV": -7.32, "lower_mark_eV": -7.8, "upper_mark_eV": -6.9}, "C 2p": {"electrons_per_atom": 3.3, "centre_eV": -3.24, "lower_mark_eV": -4.5, "upper_mark_eV": -2.0}}, "states_at_the_fermi_level_per_eV_per_atom": 0.7, "mean_states_per_eV_per_atom_in_ranges_from_the_fermi_level": {"−1.5 to 0 eV": 0.59, "−0.3 to 0 eV": 0.57, "0 to 0.3 eV": 0.5, "0 to 1.5 eV": 0.54}, "shares_at_the_fermi_level_percent": {"Zr 4d": 75, "C 2p": 1, "Zn 3d": 1, "the rest": 23}, "states_at_the_fermi_level_per_eV_per_atom_of_its_element": {"Zr 4d": 1.22, "Zn 3d": 0.017, "C 2p": 0.066}}, "structure": {"origin_choice": 2, "cell": {"a": 12.182}, "sites": [["Zr", "48f", 0.4342, 0.125, 0.125], ["Zn", "16c", 0, 0, 0], ["Zn", "32e", 0.2047, 0.2047, 0.2047], ["C", "16d", 0.5, 0.5, 0.5]], "relaxed_in": "r²SCAN", "starting_structure": "a calculated one from the Materials Project"}, "ground_state": {"method": "r²SCAN", "program": "our DFT code", "energy_above_hull_meV_per_atom": 0, "magnetic_order": "none"}, "notes_on_the_results": {"notes": ["Part of Zr 4d lies far down, among the s bands, which pull its lower mark down to −6.1 eV, so that isn't given as a value.", "Within 1.5 eV of the Fermi level the density of states, per eV and atom and averaged over about 0.1 eV, is highest (0.90) at +0.55 eV. It stays above half of that from +0.38 to +0.83 eV. Within 1.5 eV of the Fermi level it is lowest (0.37) at +0.30 eV."]}, "run_times": {"this_property": ["Our DFT code, r²SCAN single point with density of states (28 atoms, 5×5×5 k-mesh, 10×10×10 k-mesh for the density of states): 33 s on 16 vCPUs (AMD EPYC)."]}}